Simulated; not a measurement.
{"series": "Permittivity and gap: rutile TiO₂ with n times 1 La for Ti and 1 Sb for Ti, in the lowest arrangement found, stress-free", "what_changes": "the share", "about": "These values are gathered from the members' own records, and the series may have further members that aren't given here. A pair of members is compared in the methods that have both. The methods disagree on it if two put it in opposite orders, each by more than any stated margin, and it's otherwise too close to tell if one is within that margin. Signs are counted likewise. A percentage is null where the mean size is within the margin. Agreement between methods doesn't show that they're right.", "quantities": [{"quantity": "1000 over the mean static permittivity", "methods_and_checks": [{"for": ["n = 0"], "about": "DFT in VASP at 0 K, in small ordered cells, from structures that the learned potential PET-MAD proposed. Each functional has its own relaxations. A ferroelectric cell's permittivity is that of one frozen domain. So a dopant or strain that makes it more polar can lower it here, and yet raise it at room temperature, by bringing the Curie point nearer. No such permittivity has a check against measurements. Of the checks against measurements that bear on such cells, r²SCAN+rVV10 passed 1 and missed 2, as the members' records say. Undoped rutile TiO₂ is much too soft here. Its permittivity in r²SCAN+rVV10 is about 270 along a and 440 along c, against a measured 90 and 167 at room temperature, and 115 and 251 at 4 K (Samara and Peercy). So it probably turns polar too readily with strain or dopants. In PBEsol even the stress-free crystal distorts, by its vibration at (½, ½, ¼), which the real one doesn't."}, {"for": ["n = 1 in 16 formula units, Ti₁₄LaSbO₃₂", "n = 1 in 8 formula units, Ti₆LaSbO₁₆"], "about": "DFT in VASP at 0 K, in small ordered cells, from structures that the learned potential PET-MAD proposed. Each functional has its own relaxations. A ferroelectric cell's permittivity is that of one frozen domain. So a dopant or strain that makes it more polar can lower it here, and yet raise it at room temperature, by bringing the Curie point nearer. No such permittivity has a check against measurements. Of the checks against measurements that bear on such cells, r²SCAN+rVV10 passed 1 and missed 3, as the members' records say. It missed the check of changes with doping and alloying. A doped cell is one arrangement in one shape of cell, either of which can decide the sign of a change. Undoped rutile TiO₂ is much too soft here. Its permittivity in r²SCAN+rVV10 is about 270 along a and 440 along c, against a measured 90 and 167 at room temperature, and 115 and 251 at 4 K (Samara and Peercy). So it probably turns polar too readily with strain or dopants. In PBEsol even the stress-free crystal distorts, by its vibration at (½, ½, ¼), which the real one doesn't."}], "members": [{"member": "n = 0", "note": "Its own record lists a doubt.", "r²SCAN+rVV10": 3.1, "PBEsol": 2.1, "LDA": 4.1}, {"member": "n = 1 in 16 formula units, Ti₁₄LaSbO₃₂", "note": "As the cell repeats, its added Sb and La atoms form endless rows of sites under 4.7 Å apart. By formal charges, its ions' shifts give a polarisation in µC/cm² of 13.8 in r²SCAN+rVV10, 15.6 in PBEsol and 12.2 in the LDA. Its own record lists a doubt.", "r²SCAN+rVV10": 8.7, "PBEsol": 8.8}, {"member": "n = 1 in 8 formula units, Ti₆LaSbO₁₆", "note": "As the cell repeats, its added Sb and La atoms form endless sheets of sites under 4.7 Å apart. By formal charges, its ions' shifts give a polarisation in µC/cm² of 7.3 in r²SCAN+rVV10, 6.1 in PBEsol and 8.4 in the LDA. Its own record lists a doubt.", "r²SCAN+rVV10": 26.8, "PBEsol": 27.2, "LDA": 22.5}]}, {"quantity": "the permittivity between fields of ±1 MV/cm along the most polarisable axis", "methods_and_checks": [{"for": ["n = 0"], "about": "DFT in VASP at 0 K, in small ordered cells, from structures that the learned potential PET-MAD proposed. Each functional has its own relaxations. Of the checks against measurements that bear on such cells, r²SCAN+rVV10 passed none and missed 1, as the members' records say."}, {"for": ["n = 1 in 16 formula units, Ti₁₄LaSbO₃₂", "n = 1 in 8 formula units, Ti₆LaSbO₁₆"], "about": "DFT in VASP at 0 K, in small ordered cells, from structures that the learned potential PET-MAD proposed. Each functional has its own relaxations. Of the checks against measurements that bear on such cells, r²SCAN+rVV10 passed none and missed 1, as the members' records say. A doped cell is one arrangement in one shape of cell, either of which can decide the sign of a change."}], "members": [{"member": "n = 0", "note": "Its own record lists a doubt.", "r²SCAN+rVV10": 304.0, "PBEsol": 415.0, "LDA": 272.0}, {"member": "n = 1 in 16 formula units, Ti₁₄LaSbO₃₂", "note": "As the cell repeats, its added Sb and La atoms form endless rows of sites under 4.7 Å apart. The field switches it in every functional. Its own record lists a doubt.", "r²SCAN+rVV10": 225.0, "PBEsol": 248.0, "LDA": 210.0}, {"member": "n = 1 in 8 formula units, Ti₆LaSbO₁₆", "note": "As the cell repeats, its added Sb and La atoms form endless sheets of sites under 4.7 Å apart. Its own record lists a doubt.", "r²SCAN+rVV10": 51.5, "PBEsol": 50.3, "LDA": 70.6}], "agreement": {"margin": 8.2, "all methods": {"on_each_member's_sign": {"agree": 3, "disagree": 0}, "on_each_pair's_order": {"agree": 3, "disagree": 0}}, "PBEsol against r²SCAN+rVV10": {"on_each_member's_sign": {"agree": 3, "disagree": 0}, "on_each_pair's_order": {"agree": 3, "disagree": 0}, "mean_difference": 44.3, "mean_absolute_difference_as_percent_of_the_mean_size": 23.3, "mean_absolute_difference_in_changes_between_members_as_percent_of_their_mean_size": 44.4}, "LDA against r²SCAN+rVV10": {"on_each_member's_sign": {"agree": 3, "disagree": 0}, "on_each_pair's_order": {"agree": 3, "disagree": 0}, "mean_difference": -9.3, "mean_absolute_difference_as_percent_of_the_mean_size": 11.4, "mean_absolute_difference_in_changes_between_members_as_percent_of_their_mean_size": 20.2}}}, {"quantity": "the gap, in eV", "methods_and_checks": [{"for": ["n = 0"], "about": "DFT in VASP at 0 K, in small ordered cells, from structures that the learned potential PET-MAD proposed. Each functional has its own relaxations, but for the hybrids and any G₀W₀, which are on the r²SCAN+rVV10 structures. Of the checks against measurements that bear on such cells, HSE06 passed 1 and missed none, as the members' records say."}, {"for": ["n = 1 in 16 formula units, Ti₁₄LaSbO₃₂", "n = 1 in 8 formula units, Ti₆LaSbO₁₆"], "about": "DFT in VASP at 0 K, in small ordered cells, from structures that the learned potential PET-MAD proposed. Each functional has its own relaxations, but for the hybrids and any G₀W₀, which are on the r²SCAN+rVV10 structures. Of the checks against measurements that bear on such cells, HSE06 passed 1 and missed none, as the members' records say. A doped cell is one arrangement in one shape of cell, either of which can decide the sign of a change."}], "members": [{"member": "n = 0", "note": "Its own record lists a doubt.", "r²SCAN+rVV10": 2.21, "PBEsol": 1.87, "LDA": 1.84, "HSE06": 3.4, "dielectric-dependent hybrid": 3.0, "G₀W₀": 3.56}, {"member": "n = 1 in 16 formula units, Ti₁₄LaSbO₃₂", "note": "As the cell repeats, its added Sb and La atoms form endless rows of sites under 4.7 Å apart. Its own record lists a doubt.", "r²SCAN+rVV10": 2.25, "PBEsol": 1.88, "LDA": 1.83, "HSE06": 3.48, "dielectric-dependent hybrid": 3.21}, {"member": "n = 1 in 8 formula units, Ti₆LaSbO₁₆", "note": "As the cell repeats, its added Sb and La atoms form endless sheets of sites under 4.7 Å apart. Its own record lists a doubt.", "r²SCAN+rVV10": 2.64, "PBEsol": 2.29, "LDA": 2.22, "HSE06": 3.87, "dielectric-dependent hybrid": 3.86}], "agreement": {"margin": 0.02, "all methods": {"on_each_member's_sign": {"agree": 3, "disagree": 0}, "on_each_pair's_order": {"agree": 2, "disagree": 0, "too_close_to_tell": 1}}, "PBEsol against r²SCAN+rVV10": {"on_each_member's_sign": {"agree": 3, "disagree": 0}, "on_each_pair's_order": {"agree": 2, "disagree": 0, "too_close_to_tell": 1}, "mean_difference": -0.353, "mean_absolute_difference_as_percent_of_the_mean_size": 14.9, "mean_absolute_difference_in_changes_between_members_as_percent_of_their_mean_size": 7.0}, "LDA against r²SCAN+rVV10": {"on_each_member's_sign": {"agree": 3, "disagree": 0}, "on_each_pair's_order": {"agree": 2, "disagree": 0, "too_close_to_tell": 1}, "mean_difference": -0.403, "mean_absolute_difference_as_percent_of_the_mean_size": 17.0, "mean_absolute_difference_in_changes_between_members_as_percent_of_their_mean_size": 11.6}, "HSE06 against r²SCAN+rVV10": {"on_each_member's_sign": {"agree": 3, "disagree": 0}, "on_each_pair's_order": {"agree": 3, "disagree": 0}, "mean_difference": 1.22, "mean_absolute_difference_as_percent_of_the_mean_size": 51.4, "mean_absolute_difference_in_changes_between_members_as_percent_of_their_mean_size": 9.3}, "dielectric-dependent hybrid against r²SCAN+rVV10": {"on_each_member's_sign": {"agree": 3, "disagree": 0}, "on_each_pair's_order": {"agree": 3, "disagree": 0}, "mean_difference": 0.99, "mean_absolute_difference_as_percent_of_the_mean_size": 41.8, "mean_absolute_difference_in_changes_between_members_as_percent_of_their_mean_size": 100.0}}}]}